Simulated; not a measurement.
{"formula": "Pd12Pt3Au", "space_group": "P4/mmm", "property": "Mössbauer parameters", "of": {"nucleus": "197Au"}, "method": {"name": "r²SCAN", "program": "dft", "known_error": "Those of linear gold(I) were 11 to 38% too small, and those of square-planar gold(III) up to 1.9 mm/s off, most of all where the measured one is near zero. These runs use the DFT code's usual PAW data, as the ground state did."}, "notes": ["The hyperfine field rests on the calculated magnetic order, leaves out its orbital and dipolar parts, which can be as large, and isn't given as a value. It has hardly been tested at this nucleus, and may be several times off.", "Spin–orbit coupling is left out, which can move the gradients at and beside Pt and Au. In our tests it moved some heavy elements' by next to nothing, and Bi's in Bi₂Se₃ by over half.", "The gradients are those of the magnetic state, whose order, uneven filling of the orbitals or slight distortion can give a site a gradient or an asymmetry that the structure's symmetry forbids.", "The remaining notes are on the crystal's structure and ground state.", "The magnetic orders were compared without spin–orbit coupling, which is strong on Pt, and can change which is lowest."], "caution": "The crystal's structure or ground state is in some doubt; see the notes after the results.", "structure": {"cell": {"a": 3.93, "c": 15.7}, "sites": [["Pd", "1a", 0, 0, 0], ["Pd", "1b", 0, 0, 0.5], ["Pd", "2g", 0, 0, 0.2483], ["Pd", "4i", 0, 0.5, 0.1243], ["Pd", "4i", 0, 0.5, 0.3719], ["Pt", "1c", 0.5, 0.5, 0], ["Pt", "2h", 0.5, 0.5, 0.2477], ["Au", "1d", 0.5, 0.5, 0.5]], "relaxed_in": "r²SCAN", "starting_structure": "a calculated one from the Alexandria database"}, "values": {"sites": {"Au": {"isomer_shift_mm_per_s": null, "quadrupole_splitting_mm_per_s": 0.24, "Vzz_1e21_V_per_m2": 2.28, "asymmetry": 0, "Vzz_axis": "along c", "contact_hyperfine_field_T": null}}}, "ground_state": {"method": "r²SCAN", "program": "dft", "energy_above_hull_meV_per_atom": 7, "magnetic_order": "ferromagnetic", "kind_of_order_is_decided_in_this_method": false}, "notes_on_the_results": {"notes": ["The parameters are for atoms at rest. Velocities are for the γ ray of 77.3 keV. The splitting has the sign of eQVzz, for the ground level's tabulated quadrupole moment Q of +547 mb (Stone, IAEA, INDC(NDS)-0833, 2021).", "At Au the isomer shift comes out as +1.28 mm/s.", "At Au the calculation gives a contact hyperfine field of −17.2 T, counted as positive along the crystal's net spin moment.", "By Löwdin's projections in the DFT code, Au's d orbitals hold 9.70 electrons, and dxy + dx²−y² − (dxz + dyz)/2 − dz² is +0.01, with z along the axis of Vzz. These counts move charge from anions to cations, so they compare only between sites with like neighbours, and to about 0.03 electron. A positive imbalance makes Vzz more positive, but uneven p orbitals, which aren't counted, often outweigh it.", "The isomer shift is against a source in Pt, from the density at the nucleus by a straight line that is fitted to the measured shifts of 12 sites. It misses those by nearly a fifth of their range, so the shift isn't given as a value.", "The remaining notes are on the crystal's structure and ground state.", "The magnetic order is undecided, since the lowest states are too close to rank with confidence. DFT often gives a metal weak moments that the real one lacks, so this one's may not be real.", "Spin–orbit coupling takes the ground state's largest spin moment from 0.45 to 0.30 μB."]}, "run_times": {"this_property": ["r²SCAN single point with electric field gradients (16 atoms, 768 k-points, spin-polarised): 2.4 min on 16 vCPUs (Intel Xeon).", "r²SCAN single point with electric field gradients on a coarser k-mesh as a check (16 atoms, 392 k-points, spin-polarised): 4.5 min on 4 vCPUs (Intel Xeon).", "r²SCAN single point (16 atoms, 1,152 k-points, spin-polarised): 2.0 min on 16 vCPUs (AMD EPYC).", "Together these used 87 vCPU-minutes."]}}